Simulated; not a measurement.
{"formula": "Pd6InO8", "space_group": "Fm-3m", "property": "optical response and colour of a metal", "method": {"name": "r²SCAN", "program": "dft", "known_error": "In our tests on 21 metals, its reflectance near 633 nm missed the measured one by 4 percentage points in the median, but by 19 to 28 in copper, TiN and AuAl₂, and in an earlier test by 38 in VN."}, "notes": ["The spectrum is that of independent particles, without local fields or spin–orbit coupling. The free electrons' damping isn't calculated, but taken as 0.1 eV. The transitions between bands are smeared by 0.1 eV, and their lifetimes, which would smooth peaks and dips, are left out.", "A reflectance is a flat surface's at normal incidence, and the colour is that of its mirror reflection in daylight. They and ε are means over polarisations. The film is free-standing and has that mean ε, and the sunlight is AM1.5G. The sphere is far smaller than the wavelength, and a value for a range is a mean over photon energy. The dip is the lowest clear local minimum from 390 to 750 nm, and its place is only rough.", "The lowest plasmon is taken as the first energy at which ε₁ rises through zero with an ε₂ under 2, or under 5 if that zero is sharp. The strongest peak of energy loss can lie far higher. Over 8 eV ε₁ often grazes zero, so the plasmon can be many eV wide, and another zero could have counted. Its energy hasn't been tested against measurement."], "values": {"unscreened_plasma_energy_of_free_electrons_eV": 1.59, "lowest_plasmon_eV": 8.98, "interband_onset_eV": 0.34, "reflectance_percent": {"450 nm": 30, "550 nm": 34, "633 nm": 31, "650 nm": 30}, "permittivity_at_633_nm": {"ε1": 12, "ε2": 2.3}, "dip_in_reflectance": {"wavelength_nm": 480, "reflectance_percent": 29}, "interband_ε2": {"0.5 eV": 1.6, "0.75 eV": 1.7, "1 eV": 1.5, "1.25 eV": 0.72, "1.5 eV": 0.22, "2 eV": 3.2, "3 eV": 9.7, "5 eV": 4.9}, "colour_CIELAB": {"L*": 64, "a*": -1, "b*": 3, "C*": 3}, "sunlight_absorbed_by_an_opaque_piece_percent": 74, "daylight_through_a_10_nm_film_percent": 48, "absorption_of_a_small_sphere_in_water_um2_per_um3": {"400 to 700 nm": 8.2, "700 to 1350 nm": 1.1}, "mean_interband_ε2_from_800_to_2500_nm": 1.1}, "structure": {"cell": {"a": 9.519}, "sites": [["Pd", "24d", 0, 0.25, 0.25], ["In", "4a", 0, 0, 0], ["O", "32f", 0.1383, 0.1383, 0.1383]], "relaxed_in": "r²SCAN", "starting_structure": "a guess, made by putting other elements into another crystal's structure, and relaxing or resizing it with learned potentials"}, "ground_state": {"method": "r²SCAN", "program": "dft", "energy_above_hull_meV_per_atom": 0, "magnetic_order": "none"}, "notes_on_the_results": {"notes": ["The mean ε₁ first rises through zero at 0.56 eV, but with an ε₂ of 2.6 that is too damped to count as a plasmon. With such a loss a zero counts only if its width is under a fifth of its energy, and this one's width is 0.17 eV, which depends on the assumed damping. The lowest zero that is sharp, or has little loss, is the plasmon at 8.98 eV.", "Up to 8 eV, the mean ε₂ of the transitions between bands has 5 peaks, of which the lowest in energy and the most prominent are 1.8 at 0.8 eV, 12 at 3.1 eV, 6.0 at 5.2 eV and 6.5 at 6.6 eV. It first reaches 1 at 0.34 eV. A clear window, in which it stays under 1 just above the plasmon, is looked for only where the plasmon lies under 5 eV.", "Between 0.5 and 5 eV, a small sphere of it in water absorbs with its most prominent peak at 3.90 eV, where its cross-section for each volume is 45 μm² per μm³ and ε is 1.0 + 5.1i. The sphere's plasmon needs ε₁ near −3.5 and a small ε₂.", "The remaining notes are on the crystal's structure and ground state.", "The ground state's Fermi level lies about 0.3 eV below a gap of about 1.2 eV, with 1 hole between them for every 15 atoms."]}, "run_times": {"this_property": ["r²SCAN single point with independent-particle optics (15 atoms, 7×7×7 k-mesh, 182 bands, k·p interpolation between the k-points): 65 s on 4 vCPUs (AMD EPYC)."]}}